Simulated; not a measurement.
{"formula": "C14H19BF2O3", "space_group": "P-1", "property": "relaxed structure and formation energy", "method": {"name": "r²SCAN+rVV10", "program": "dft", "known_error": "On molecular and organic crystals with hydrogen in our tests, none with a Hubbard U, it put 14 formation energies 0.1 eV per atom below their measured enthalpies, and made volumes 5% too small, on average. Its competing phases and elements may have used any of our builds. Put on one zero, their energies agreed within 0.13 meV per atom in nine of ten, but about one magnetic run in fifty ended in another state."}, "notes": ["The hull is built from a list of measured and predicted phases of these elements, in the same method. Most of those were relaxed by a learned potential and then loosely by DFT, which in a few left the potential's cell as it was.", "The formation energy leaves out zero-point energy, which matters with so much hydrogen.", "The cohesive energy is relative to free atoms, and not to free molecules.", "An organic compound can lie far above the hull and still keep, since its bonds change only over high barriers.", "The groups are judged by their atoms' distances, and leave out bonds to metals.", "A label such as C1 counts that element's sites, in the structure's order.", "The formation energy is relative to graphite, H₂ molecules, α-rhombohedral B, O₂ molecules and F₂ molecules.", "Our list of phases has no other structure of this formula, so none was compared.", "In a crystal of molecules, the gap in r²SCAN+rVV10 was typically 35 to 45% narrower than by G₀W₀ in our tests."], "values": {"formation_energy_eV_per_atom": -0.492, "energy_above_hull_meV_per_atom": 107, "cohesive_energy_eV_per_atom": 4.82, "band_gap_eV": 3.59, "gap_is_direct": true, "least_direct_gap_eV": 3.59, "density_g_per_cm3": 1.51, "volume_Å3_per_atom": 8.02, "magnetic_order": "none", "covalent_groups_of_non_metals_per_formula_unit": {"C14H19BF2O3": 1}, "dimensions_of_bonding": 0, "is_polar": false, "nearest_neighbours_Å": {"C–H": 1.09, "C–O": 1.29, "B–F": 1.37, "C–C": 1.38}, "neighbours": {"C1": "3 C (1 at 1.38, 1 at 1.41 and 1 at 1.51 Å)", "C2, C6, C9, C12 and C13": "2 H at 1.09 to 1.10 Å (106 to 107° apart) and 2 C at 1.53 to 1.54 Å (C–C–C 109 to 115°)", "C3, C7, C8 and C14": "1 H at 1.09 to 1.10 Å and 3 C at 1.50 to 1.54 Å", "C4": "1 O at 1.31 Å and 2 C at 1.38 and 1.50 Å", "C5": "2 O at 1.29 and 1.31 Å and 1 C at 1.41 Å", "C10": "2 H at 1.09 Å (109° apart), 1 O at 1.47 Å and 1 C at 1.50 Å (O–C–C 107°)", "C11": "3 H at 1.09 Å and 1 C at 1.50 Å", "H1, H2, H3, H4, H5, H6, H7, H8, H9, H10, H11, H12, H13, H14, H15, H16, H17, H18 and H19": "1 C at 1.09 to 1.10 Å", "B": "2 F at 1.37 and 1.38 Å and 2 O at 1.47 and 1.50 Å", "O1 and O3": "1 C at 1.29 to 1.31 Å and 1 B at 1.47 to 1.50 Å (C–O–B 118 to 120°)", "O2": "2 C at 1.31 and 1.47 Å (118° apart)", "F1 and F2": "1 B at 1.37 to 1.38 Å"}, "lowest_mixture_of_other_formulas": [{"formula": "CH4", "space_group": "I-43m", "share_of_atoms": 0.449, "formation_energy_eV_per_atom": -0.258, "structure_is_from": "the Materials Project"}, {"formula": "C", "share_of_atoms": 0.269}, {"formula": "H2BOF3·H2O", "space_group": "P2_1/c", "share_of_atoms": 0.171, "formation_energy_eV_per_atom": -1.934, "structure_is_from": "the Materials Project"}, {"formula": "H3BO3", "space_group": "P3_2", "share_of_atoms": 0.06, "formation_energy_eV_per_atom": -1.633, "structure_is_from": "the Materials Project"}, {"formula": "H2O", "space_group": "R-3", "share_of_atoms": 0.051, "formation_energy_eV_per_atom": -1.067, "structure_is_from": "the Materials Project"}], "energy_above_that_mixture_meV_per_atom": 107}, "structure": {"cell": {"a": 7.007, "b": 7.671, "c": 11.767, "alpha": 90.1, "beta": 84.04, "gamma": 84.01}, "sites": [["C", "2i", 0.0233, 0.3632, 0.2203], ["C", "2i", 0.0264, 0.7575, 0.5797], ["C", "2i", 0.0439, 0.5948, 0.6555], ["C", "2i", 0.0565, 0.7575, 0.8425], ["C", "2i", 0.1504, 0.4671, 0.1576], ["C", "2i", 0.1876, 0.9692, 0.699], ["C", "2i", 0.1895, 0.875, 0.5843], ["C", "2i", 0.23, 0.8449, 0.798], ["C", "2i", 0.2491, 0.4991, 0.6386], ["C", "2i", 0.3198, 0.7209, 0.1387], ["C", "2i", 0.3815, 0.8494, 0.2201], ["C", "2i", 0.3842, 0.7653, 0.5567], ["C", "2i", 0.4046, 0.7082, 0.7643], ["C", "2i", 0.4062, 0.6223, 0.6463], ["H", "2i", 0.0544, 0.4943, 0.3723], ["H", "2i", 0.0275, 0.7137, 0.4908], ["H", "2i", 0.1141, 0.1677, 0.3968], ["H", "2i", 0.0515, 0.0512, 0.7213], ["H", "2i", 0.173, 0.9754, 0.5191], ["H", "2i", 0.2575, 0.9281, 0.265], ["H", "2i", 0.2611, 0.3944, 0.7011], ["H", "2i", 0.2308, 0.7838, 0.0766], ["H", "2i", 0.2709, 0.4374, 0.5534], ["H", "2i", 0.2629, 0.9233, 0.8697], ["H", "2i", 0.2997, 0.0586, 0.6908], ["H", "2i", 0.4124, 0.6087, 0.8308], ["H", "2i", 0.3923, 0.7058, 0.4715], ["H", "2i", 0.4657, 0.7817, 0.2827], ["H", "2i", 0.4703, 0.9365, 0.1709], ["H", "2i", 0.4423, 0.6413, 0.0936], ["H", "2i", 0.4531, 0.455, 0.372], ["H", "2i", 0.4654, 0.2239, 0.2357], ["H", "2i", 0.5018, 0.8495, 0.5558], ["B", "2i", 0.1898, 0.2622, 0.0005], ["O", "2i", -0.0073, 0.7977, 0.9487], ["O", "2i", 0.2019, 0.6047, 0.2073], ["O", "2i", 0.2131, 0.4375, 0.0516], ["F", "2i", 0.1826, 0.283, 0.885], ["F", "2i", 0.3432, 0.145, 0.0246]], "relaxed_in": "r²SCAN+rVV10", "before_relaxation": {"source": "a measured one from the Crystallography Open Database", "space_group": "P-1", "cell": {"a": 7.169, "b": 8.049, "c": 11.858, "alpha": 89.06, "beta": 83.36, "gamma": 87.22}, "sites": [["C", "2i", 0.0156, 0.3538, 0.2251], ["C", "2i", 0.047, 0.754, 0.5719], ["C", "2i", 0.054, 0.604, 0.6527], ["C", "2i", 0.0657, 0.7619, 0.8349], ["C", "2i", 0.1481, 0.4518, 0.1608], ["C", "2i", 0.2046, 0.9627, 0.6858], ["C", "2i", 0.2101, 0.869, 0.5744], ["C", "2i", 0.2383, 0.8499, 0.788], ["C", "2i", 0.2501, 0.518, 0.6408], ["C", "2i", 0.3271, 0.6955, 0.1388], ["C", "2i", 0.3588, 0.8351, 0.2108], ["C", "2i", 0.396, 0.7692, 0.5519], ["C", "2i", 0.4056, 0.7249, 0.7593], ["C", "2i", 0.4081, 0.6391, 0.6452], ["H", "2i", 0.0316, 0.4761, 0.3715], ["H", "2i", 0.0473, 0.7141, 0.4951], ["H", "2i", 0.0702, 0.1822, 0.4086], ["H", "2i", 0.083, 0.0211, 0.7013], ["H", "2i", 0.2036, 0.9513, 0.513], ["H", "2i", 0.2409, 0.8923, 0.2353], ["H", "2i", 0.2564, 0.4361, 0.7014], ["H", "2i", 0.2672, 0.7351, 0.0735], ["H", "2i", 0.2702, 0.4596, 0.5693], ["H", "2i", 0.2709, 0.9217, 0.8481], ["H", "2i", 0.2994, 0.0454, 0.677], ["H", "2i", 0.4034, 0.6405, 0.8187], ["H", "2i", 0.4039, 0.7155, 0.4788], ["H", "2i", 0.4156, 0.794, 0.2759], ["H", "2i", 0.4407, 0.9104, 0.1684], ["H", "2i", 0.4457, 0.6382, 0.1119], ["H", "2i", 0.4714, 0.4239, 0.3702], ["H", "2i", 0.4788, 0.2173, 0.2407], ["H", "2i", 0.4997, 0.8426, 0.5505], ["B", "2i", 0.1738, 0.2603, 0.0049], ["O", "2i", 0.0048, 0.7988, 0.9405], ["O", "2i", 0.205, 0.5825, 0.2084], ["O", "2i", 0.2115, 0.4233, 0.0574], ["F", "2i", 0.1618, 0.2894, 0.8924], ["F", "2i", 0.3186, 0.1506, 0.0219]]}}, "measured": ["Measured at an unlisted temperature: a = 7.169 Å, b = 8.049 Å, c = 11.858 Å, α = 89.06°, β = 83.36° and γ = 87.22° (Argay et al., Acta Crystallographica E, 2003; COD 2202958). The relaxed volume is 7.8% smaller. In the measured cell, the relaxed fractional coordinates put every atom but H within 0.25 Å of its measured place, and every H within 0.49 Å. A measured place of H is often rough, above all where it was found with X-rays, which hardly see H and put it too near the atom that it is bonded to."], "notes_on_the_results": {"notes": ["DFT reaches this structure both by itself and after a learned potential has taken the relaxation's first steps. No distortion of lower symmetry was looked for, except any that an order of spins or orbitals brings, so the crystal may be unstable against one.", "Its volume ends 8% smaller than in the measured structure from which it began. The calculation leaves out thermal and zero-point expansion.", "The strongest bonds, judged by their lengths, form separate C₁₄H₁₉BO₃F₂ groups, and the shortest contact between those is H–H at 2.10 Å. Between atoms other than H it is C–F at 2.95 Å.", "No moments survive from a start with parallel spins.", "The band gap is direct, at a point near k = (0, 0.3, 0.2). The conduction bands are as low at the zone-boundary point k = (0, 0, 0.5), to within 0.01 eV. Here k is in the reciprocal axes of the conventional cell."]}, "run_times": {"relaxation_and_ground_state": ["The learned potential PET-MAD, first guess at the structure, which DFT may not use (78 atoms): 63 s on 4 vCPUs (AMD EPYC).", "r²SCAN+rVV10 single point, 2 runs (78 atoms, 18 k-points, spin-polarised): 16 to 25 s each on 16 vCPUs.", "r²SCAN+rVV10 relaxation, 5 runs (78 atoms): from 9 s (12 k-points, 2 steps) to 50 s (18 k-points, 14 steps) on 16 vCPUs, summing to 2.0 min.", "r²SCAN+rVV10 single point with band energies, 2 runs (78 atoms, 18 k-points): 21 s (bands at 47 k-points) and 50 s (bands at 95 k-points) on 16 vCPUs.", "Together these used 67 vCPU-minutes."]}}